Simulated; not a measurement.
{"formula": "MgRuNbO6", "space_group": "P4_2nm", "property": "magnetic ordering temperature, exchange couplings and magnons", "method": {"name": "r²SCAN linear response, with a classical Monte Carlo", "program": "The DFT code and UppASD 6.0.2", "known_error": "On insulators it came within a fifth of the measured ordering temperature for 10 of 16 in our first test, but within a quarter for only 3 of 11 in a second, where it gave 0.5 to 5 times the measured one."}, "notes": ["The spins are turned slightly, with all the electrons free to relax, and the energy is mapped on E = −Σ J e·e over pairs of unit vectors, so a positive J favours parallel spins.", "The magnons are from linear spin-wave theory without anisotropy.", "The response is on a k-mesh of 75 points, with 372 empty bands and a smearing of 0.05 eV.", "Moments on 4d and 5d elements, here Ru, often shrink when they're turned far, which this model leaves out. Of the insulators on which we first tested this response against measurement, only one had such spins.", "The Curie–Weiss temperature is much rougher than an ordering temperature, and can have the wrong sign where couplings compete.", "A coupling's neighbours are the number of such pairs that an atom of its first site has, on average.", "With the same couplings, quantum spins S would have mean-field and Curie–Weiss temperatures (S + 1)/S times as large as these classical ones.", "An element's sites are numbered as they come in the structure.", "The remaining notes are on the crystal's structure and ground state.", "r²SCAN can choose the wrong magnetic order, or give one to a crystal that really has none."], "caution": "The crystal's structure or ground state is in some doubt; see the notes after the results.", "structure": {"cell": {"a": 4.684, "c": 9.078}, "sites": [["Mg", "2a", 0, 0, 0], ["Ru", "2a", 0, 0, 0.3308], ["Nb", "2a", 0, 0, 0.6688], ["O", "4c", 0.1883, 0.1883, 0.4953], ["O", "4c", 0.1985, 0.1985, 0.1753], ["O", "4c", 0.2051, 0.2051, 0.823]], "relaxed_in": "r²SCAN", "starting_structure": "a calculated one from the Alexandria database"}, "values": {"neel_temperature_K": 130, "mean_field_temperature_K": 175, "curie_weiss_temperature_K": -160, "model_keeps_the_order": true, "magnon_bandwidth_meV": 34, "fastest_magnon_speed_km_per_s": 14, "mean_spins_with_what_they_induce_μB": {"Ru": 2.86}, "chief_couplings": [{"pair": "Ru–Ru", "distance_Å": 4.68, "neighbours": 4, "spins": "opposed", "J_meV": -8.5}, {"pair": "Ru–Ru", "distance_Å": 5.62, "neighbours": 4, "spins": "opposed", "J_meV": -2.1}, {"pair": "Ru–Ru", "distance_Å": 5.62, "neighbours": 4, "spins": "parallel", "J_meV": 1.3}, {"pair": "Ru–Ru", "distance_Å": 6.62, "neighbours": 2, "spins": "parallel", "J_meV": -1.1}, {"pair": "Ru–Ru", "distance_Å": 6.62, "neighbours": 2, "spins": "parallel", "J_meV": -0.5}]}, "ground_state": {"method": "r²SCAN", "program": "dft", "energy_above_hull_meV_per_atom": 44, "magnetic_order": "antiferromagnetic"}, "notes_on_the_results": {"notes": ["In this calculation it is an insulator. The moments on O1 (0.12 μB) and O2 (0.10 μB) count as induced, and not as spins.", "All of one atom's couplings add up to: Ru +45.3 meV. In such a sum each counts as positive where it favours this order. The model fades them out between 7 and 14 Å, and each sum is of the faded ones, though the chief couplings are given whole. In the model, parallel spins lie 43 meV per spin above this order, with the structure held.", "In the model this order is stable against every small turn, so no spiral, canting or other order lies lower.", "The remaining notes are on the crystal's structure and ground state.", "Without a U, the gap in r²SCAN of a compound with moments on an open d shell can be several times too narrow.", "The ground state leaves out spin–orbit coupling, which is strong on Ru, and can change or remove the moments, and with them the order and any gap."]}, "run_times": {"this_property": ["r²SCAN single point (36 atoms, 32 k-points, spin-polarised, light settings): 21 s on 4 vCPUs (AMD EPYC).", "r²SCAN single point with exchange couplings (36 atoms, 75 k-points, spin-polarised): 9.4 min on 16 vCPUs (AMD EPYC).", "UppASD, classical Heisenberg Monte Carlo temperature scan with the model's ground state and spin waves (4 spins and 228 couplings per cell, supercells of some thousands of spins): 21 s on 16 vCPUs (AMD EPYC).", "Together these used 2.6 vCPU-hours."]}}